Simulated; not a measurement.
{"formula": "CoCrO4", "space_group": "Cmcm", "property": "band gap", "method": {"name": "HSE06, without phonons or spin–orbit coupling", "program": "dft", "known_error": "In our tests on 44 magnetic insulators of 3d metals, HSE06 missed the measured gap, mostly an edge of absorption, by 0.7 eV on average, and was usually too wide."}, "notes": ["Whether the gap is direct is judged in the zone of the magnetic cell, which is twice as large as the crystal's primitive cell and folds its bands.", "Excitations within a partly filled d shell can absorb light far below this gap.", "The remaining notes are on the crystal's structure and ground state.", "r²SCAN+U can choose the wrong magnetic order, or give one to a crystal that really has none."], "values": {"band_gap_eV": 2.61, "gap_type": "direct", "least_direct_gap_eV": 2.61, "sizes_of_the_largest_moments_within_atomic_spheres_μB": {"Co": 2.6}}, "structure": {"cell": {"a": 5.504, "b": 8.248, "c": 6.287}, "sites": [["Co", "4a", 0, 0, 0], ["Cr", "4c", 0, 0.3593, 0.25], ["O", "8f", 0, 0.2457, 0.042], ["O", "8g", 0.2527, 0.4756, 0.25]], "relaxed_in": "r²SCAN+U (U = 2.3 eV on Co and 1 eV on Cr)", "starting_structure": "a measured one from the Crystallography Open Database"}, "ground_state": {"method": "r²SCAN+U", "program": "dft", "energy_above_hull_meV_per_atom": 0, "band_gap_eV": 1.78, "magnetic_order": "antiferromagnetic"}, "run_times": {"this_property": ["HSE06 single point with band energies (24 atoms, 30 k-points, bands at 2 k-points, spin-polarised): 7.6 min on 16 vCPUs (AMD EPYC)."]}}